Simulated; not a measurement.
{"formula": "C24H30Cl4N4O2", "space_group": "P-1", "property": "orbital make-up of the electronic states", "method": {"name": "r²SCAN+rVV10, with Löwdin's projections of the states", "program": "our DFT code", "known_error": "In our tests on 61 crystals, our DFT code and VASP agreed within 0.05 eV on a centre and 1 point on a share nine times in ten, but another choice of orbitals often changes a share by 10 to 60% of itself, and typically moves a centre by 0.1 eV, or by 0.3 for an early metal's d and 0.7 for a metal's p."}, "notes": ["Our DFT code projects the states on free atoms' orbitals, made orthogonal by Löwdin's method, and our own script averages over energy, so counts and shares are approximate.", "A shell's centre is the mean energy of the middle 80% of its filled states, over all its element's atoms, and its marks are the means around their 10% and 90% points. Its count includes its share of the bonds, so a formally empty shell has one too.", "Energies are from the valence-band top, and states are counted down to −12 eV. A shell may have gaps between its marks, so its centre is a mean and needn't be a level. Weight in a distant band can pull a mark far out, and the centre too.", "The shares of the highest filled and the lowest empty state are means over any states that are degenerate with them. Those within 0.3 eV can differ, since a flatter band nearby can outweigh that state.", "The rest of the states lies in shells that aren't named, such as most elements' outer s, or in no orbital, as between the atoms.", "The remaining notes are on the crystal's structure and ground state.", "In a crystal of molecules, the gap in r²SCAN+rVV10 was typically 35 to 45% narrower than by G₀W₀ in our tests."], "caution": "Some of these results are doubtful; see the notes after them.", "values": {"filled_shells": {"C 2p": {"electrons_per_atom": 2.8, "centre_eV": -5.09, "lower_mark_eV": -9.7, "upper_mark_eV": -1.4}, "H 1s": {"electrons_per_atom": 0.6, "centre_eV": -6.22, "lower_mark_eV": -10.0, "upper_mark_eV": -3.4}, "O 2p": {"electrons_per_atom": 5.0, "centre_eV": -4.11, "lower_mark_eV": -7.6, "upper_mark_eV": -1.6}, "N 2p": {"electrons_per_atom": 3.4, "centre_eV": -7.19, "lower_mark_eV": -10.6, "upper_mark_eV": -2.9}, "Cl 3p": {"electrons_per_atom": 5.7, "centre_eV": -0.88, "lower_mark_eV": -1.6, "upper_mark_eV": -0.6}}, "shares_within_0.3_eV_of_the_valence_band_top_percent": {"C 2p": 91, "Cl 3p": 6, "N 2p": 1, "O 2p": 1, "the rest": 1}, "shares_within_0.3_eV_of_the_conduction_band_bottom_percent": {"C 2p": 73, "N 2p": 22, "Cl 3p": 1, "the rest": 4}, "shares_of_the_highest_filled_state_percent": {"C 2p": 86, "Cl 3p": 10, "N 2p": 2, "O 2p": 1, "the rest": 1}, "shares_of_the_lowest_empty_state_percent": {"C 2p": 72, "N 2p": 23, "Cl 3p": 1, "H 1s": 1, "the rest": 4}}, "structure": {"cell": {"a": 8.846, "b": 8.949, "c": 9.556, "alpha": 64.07, "beta": 77.95, "gamma": 68.9}, "sites": [["C", "2i", 0.0101, 0.0258, 0.2905], ["C", "2i", 0.0414, 0.0379, 0.4227], ["C", "2i", 0.0877, 0.0959, 0.1459], ["C", "2i", 0.1549, 0.1225, 0.4044], ["C", "2i", 0.1805, 0.4504, 0.9001], ["C", "2i", 0.1989, 0.1788, 0.1323], ["C", "2i", 0.2035, 0.5441, 0.6122], ["C", "2i", 0.2334, 0.1923, 0.2606], ["C", "2i", 0.2558, 0.5365, 0.7427], ["C", "2i", 0.3713, 0.6183, 0.7219], ["C", "2i", 0.3732, 0.7105, 0.4468], ["C", "2i", 0.4304, 0.7062, 0.5724], ["H", "2i", 0.0606, 0.0875, 0.0445], ["H", "2i", 0.0756, 0.0384, 0.7031], ["H", "2i", 0.0592, 0.4537, 0.8888], ["H", "2i", 0.1135, 0.4847, 0.6189], ["H", "2i", 0.1764, 0.5138, 0.9765], ["H", "2i", 0.1852, 0.134, 0.5027], ["H", "2i", 0.2213, 0.6325, 0.3728], ["H", "2i", 0.2851, 0.1974, 0.9065], ["H", "2i", 0.319, 0.2593, 0.2477], ["H", "2i", 0.3486, 0.6981, 0.0559], ["H", "2i", 0.3936, 0.2561, 0.9909], ["H", "2i", 0.386, 0.8516, 0.905], ["H", "2i", 0.4124, 0.6166, 0.8223], ["H", "2i", 0.4122, 0.7785, 0.3272], ["H", "2i", 0.4815, 0.2267, 0.4494], ["O", "2i", 0.4367, 0.7327, 0.9803], ["N", "2i", 0.2632, 0.6295, 0.4704], ["N", "2i", 0.2751, 0.2611, 0.9799], ["Cl", "2i", 0.1522, 0.6225, 0.2001], ["Cl", "2i", 0.3262, 0.1036, 0.7407]], "relaxed_in": "r²SCAN+rVV10", "starting_structure": "a measured one from the Crystallography Open Database"}, "ground_state": {"method": "r²SCAN+rVV10", "program": "our DFT code", "energy_above_hull_meV_per_atom": 176, "magnetic_order": "none"}, "notes_on_the_results": {"notes": ["What a shell has below the lowest energy that is counted, as in the 2s bands of N, O and F, is left out, so its count can be short. That limit may run through a band here, so the marks and centres of N 2p may depend on it."]}, "run_times": {"this_property": ["Our DFT code, r²SCAN+rVV10 single point with density of states (64 atoms, 36 k-points, 392-point k-mesh for the density of states): 2.2 min on 16 vCPUs (AMD EPYC)."]}}